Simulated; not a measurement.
{"formula": "CsRuH2F8", "space_group": "C2/m", "property": "band gap", "method": {"name": "HSE06, without phonons or spin–orbit coupling", "program": "dft", "known_error": "In our one test on a magnet of a 4d or 5d metal HSE06's gap was about 2 eV wider than the measured one, and in 44 magnetic insulators of 3d metals it missed by 0.7 eV on average."}, "notes": ["Whether the gap is direct is judged in the zone of the magnetic cell, which is twice as large as the crystal's primitive cell and folds its bands.", "Excitations within a partly filled d shell can absorb light far below this gap.", "The remaining notes are on the crystal's structure and ground state.", "r²SCAN can choose the wrong magnetic order, or give one to a crystal that really has none."], "caution": "The crystal's structure or ground state is in some doubt; see the notes after the results.", "values": {"band_gap_eV": 3.77, "gap_type": "direct", "least_direct_gap_eV": 3.77}, "structure": {"cell": {"a": 8.898, "b": 5.536, "c": 8.276, "beta": 103.29}, "sites": [["Cs", "2a", 0, 0, 0], ["Ru", "2c", 0, 0, 0.5], ["H", "4i", 0.2977, 0, 0.751], ["F", "4i", 0.2173, 0, 0.5567], ["F", "4i", 0.3204, 0, 0.8692], ["F", "8j", 0.0009, 0.2338, 0.662]], "relaxed_in": "r²SCAN", "starting_structure": "a calculated one from the Alexandria database"}, "ground_state": {"method": "r²SCAN", "program": "dft", "energy_above_hull_meV_per_atom": 27, "band_gap_eV": 2.13, "magnetic_order": "antiferromagnetic"}, "notes_on_the_results": {"notes": ["The remaining notes are on the crystal's structure and ground state.", "The crystal's relaxation began in space group P-1 with 12 atoms in the primitive cell, and ended within 0.03 Å of the higher symmetry of space group C2/m.", "The ground state leaves out spin–orbit coupling, which is strong on Ru, and can change or remove the moments, and with them the order and any gap."]}, "run_times": {"this_property": ["HSE06 single point with band energies (24 atoms, 24 k-points, bands at 4 k-points, spin-polarised): 84 s on 16 vCPUs (Intel Xeon)."]}}